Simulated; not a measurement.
{"formula": "CaGaSi", "space_group": "I4_1md", "property": "electric field gradients and quadrupole couplings", "method": {"name": "r²SCAN", "program": "dft", "known_error": "In our tests on 74 crystals, 83 quadrupole couplings of various elements lay typically 10% from the measured ones, and within 25% four times in five, though small ones can be far off."}, "notes": ["The gradients are for atoms at rest. Vzz is the tensor's principal value of largest size. A coupling is the size of eQVzz/h, for the isotope's tabulated quadrupole moment Q (Stone, IAEA, INDC(NDS)-0833, 2021)."], "caution": "Some of these results are doubtful; see the notes after them.", "values": {"sites": {"Ca": {"Vzz_1e21_V_per_m2": -0.17, "asymmetry": 0.86, "isotope": "43Ca", "quadrupole_coupling_size_MHz": 0.167, "highest_NQR_line_MHz": 0.033}, "Ga": {"Vzz_1e21_V_per_m2": 1.69, "asymmetry": 0.99, "isotope": "69Ga", "quadrupole_coupling_size_MHz": 6.99, "highest_NQR_line_MHz": 4.02}, "Si": {"Vzz_1e21_V_per_m2": -2.41, "asymmetry": 0.33}}}, "structure": {"cell": {"a": 4.198, "c": 14.387}, "sites": [["Ca", "4a", 0, 0, 0], ["Ga", "4a", 0, 0, 0.4168], ["Si", "4a", 0, 0, 0.5825]], "relaxed_in": "r²SCAN", "starting_structure": "a calculated one from the Alexandria database"}, "ground_state": {"method": "r²SCAN", "program": "dft", "energy_above_hull_meV_per_atom": 24, "magnetic_order": "none"}, "notes_on_the_results": {"notes": ["At Ga, a coarser mesh of k-points changes the gradient by 6%.", "By Löwdin's projections, Ga's p orbital along the axis of Vzz holds 0.91 electrons, and the two across it 0.76 each on average. These counts move charge from anions to cations, so they compare only between sites with like neighbours, and to about 0.03 electron. In our tests an imbalance of under 0.2 electron followed the gradient poorly.", "At Ca and Si, a coarser mesh of k-points may change the gradient by up to a quarter, or by 0.04 × 10²¹ V/m² where it is small.", "Where the asymmetry is near 1, Vzz's sign and axis say little.", "The remaining notes are on the crystal's structure and ground state.", "The crystal lies 24 meV per atom above another structure of this formula, one built by analogy with a form of CaGaGe, in space group P6_3/mmc."]}, "run_times": {"this_property": ["r²SCAN single point with electric field gradients (6 atoms, 3,087 k-points): 19 s on 16 vCPUs (Intel Xeon).", "r²SCAN single point with electric field gradients (6 atoms, 1,728 k-points): 41 s on 4 vCPUs (Intel Xeon).", "r²SCAN single point (6 atoms, 800 k-points): 23 s on 4 vCPUs (Intel Xeon).", "Together these used 9.3 vCPU-minutes."]}}